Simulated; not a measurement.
{"formula": "TbCr4Al8", "space_group": "I4/mmm", "property": "surface energy and work function", "of": {"face": "(1 1 0)", "terminations": ["2 Cr, with 2 Al at 0.96 Å beneath it as cut", "2 Al, with 2 Al at 0.79 Å and TbCr2 at 2.22 Å beneath it as cut"]}, "method": {"name": "r²SCAN on a slab", "program": "our DFT code", "known_error": "In our r²SCAN tests on four faces of Fe and Ni, work functions were 0.25 to 1.0 eV too low, and Fe's mean surface energy matched measurement; other magnets' are untested."}, "notes": ["The slab was started in the crystal's magnetic order, and no other was tried at the face.", "The surface stress is rough: in our test on one face of a metal, it went from 0.8 to 1.9 N/m with the mesh and the thickness.", "The moments are sizes, for each element's outermost atoms, however deep those lie. Each is within a sphere whose radius is about 0.4 of its atom's shortest bond, so a change in that bond at the face changes the value by that alone.", "The cut breaks 30.2 Al–Al (2.73 to 3.23 Å), 24.2 Cr–Al (2.61 to 2.75 Å) and 6.0 Tb–Cr (3.44 Å) bonds per nm², for the two new faces together.", "The slab's two sides differ, so its energy and stress are their means, and any pair of numbers is in the order of the terminations.", "The slab is bare and stoichiometric. A learned potential (PET-OMat) chose its cut and starting positions, from which r²SCAN relaxed it, with its middle held. A reconstruction may have been missed, and no other thickness was tried.", "The remaining notes are on the crystal's structure and ground state.", "Tb is calculated as trivalent, with its 4f electrons held in the core, so their moment and levels are left out. Its PAW file is pslibrary's, regenerated with an added f projector that was set by agreement with VASP.", "r²SCAN can give a metal moments that are too large, or that the real one lacks, and can choose the wrong order."], "structure": {"cell": {"a": 9.017, "c": 5.19}, "sites": [["Tb", "2a", 0, 0, 0], ["Cr", "8f", 0.25, 0.25, 0.25], ["Al", "8i", 0.3488, 0, 0], ["Al", "8j", 0.2745, 0.5, 0]], "relaxed_in": "r²SCAN", "starting_structure": "a calculated one from the Materials Project", "slab": {"atoms": 52, "thickness_A": 12.8, "surface_cell": {"a": 5.19, "b": 12.75, "gamma": 90.0}}}, "values": {"mean_surface_energy_J_per_m2": 1.77, "work_function_eV": [4.09, 4.54], "mean_tensile_surface_stress_averaged_over_directions_N_per_m": 1.2, "outer_atoms_move_out_from_slab_middle_A": [{"Cr": -0.1}, {"Al": -0.02}], "moment_within_spheres_of_topmost_atoms_μB": [{"Cr": 3.4}, {"Cr": 2.85}], "their_moment_within_spheres_in_the_crystal_μB": [{"Cr": 2.9}, {"Cr": 2.9}]}, "ground_state": {"method": "r²SCAN", "program": "our DFT code", "energy_above_hull_meV_per_atom": 0, "magnetic_order_without_4f_moments": "antiferromagnetic"}, "notes_on_the_results": {"notes": ["Another cut of this face gives 1.78 J/m²."]}, "run_times": {"this_property": ["The learned potential PET-OMat, first guess at the structure, which DFT may not use (26 atoms): 9 s on 4 vCPUs (AMD EPYC).", "The learned potential PET-OMat, screening and relaxations of candidate slabs, 4 runs: from 37 s (at most 96 atoms, 1 face) to 3.0 min (at most 200 atoms, 6 faces) on 16 vCPUs, summing to 7.1 min.", "Our DFT code, r²SCAN relaxation in a fixed cell, 5 runs (spin-polarised, cell with vacuum): from 78 s (52 atoms, 21 k-points, 7 steps) to 7.6 min (78 atoms, 16 k-points, 6 steps) on 16 vCPUs, summing to 18 min.", "Our DFT code, r²SCAN single point, 8 runs (spin-polarised): from 1.8 min (26 atoms, 540 k-points) to 7.6 min (78 atoms, 36 k-points, cell with vacuum) on 16 vCPUs, summing to 26 min.", "Together these used 14 vCPU-hours.", "These runs were for 5 cuts of its faces together."]}}